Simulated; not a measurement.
{"series": "A free film of Hf0.5Zr0.5O2 with faces that come from the fluorite cube's {110}, 8 layers of cations thick, at its crystal's own lattice, with 2 × (O replaced by 2 F) on each face of the cell", "what_changes": "the phase and its face", "about": "These values are gathered from the members' own records, and the series may have further members that aren't given here. A pair of members is compared in the methods that have both. The methods disagree on it if two put it in opposite orders, each by more than any stated margin, and it's otherwise too close to tell if one is within that margin. Signs are counted likewise. A percentage is null where the mean size is within the margin. Agreement between methods doesn't show that they're right.", "quantities": [{"quantity": "the mean surface energy of its two faces, against free HF and H2O at 0 K, in J/m²", "methods_and_checks": ["Single points, in VASP unless another code is named, on r²SCAN+rVV10 structures that the learned potential PET-MAD searched, at 0 K with static nuclei. One-shot HSE06 is HSE06's energy and levels on r²SCAN+rVV10's orbitals, without self-consistency. It hasn't been checked against measurements. A search with twice the effort, from another seed, found a lower form, by over 0.02 J/m², in 3 of 34 films with an ending or moved ions that keep their phase. The largest gain was 0.09 J/m², or 8% of their mean surface energy. The records give the forms so found, but a film with no such start may have missed as much."], "members": [{"member": "monoclinic (P2₁/c), (-101)", "note": "The bare film that its change counts from lies on another cut of the crystal, so that change includes rearranging the film from one cut to the other.", "r²SCAN+rVV10": -0.384, "r²SCAN": -0.573, "PBEsol": -0.462, "LDA": -0.454, "one-shot HSE06": -0.552}, {"member": "monoclinic (P2₁/c), (011)", "r²SCAN+rVV10": -0.346, "r²SCAN": -0.535, "PBEsol": -0.427, "LDA": -0.403, "one-shot HSE06": -0.513}, {"member": "monoclinic (P2₁/c), (110)", "r²SCAN+rVV10": -0.214, "r²SCAN": -0.398, "PBEsol": -0.309, "LDA": -0.284, "one-shot HSE06": -0.374}, {"member": "polar orthorhombic (Pca2₁), (011)", "note": "Its faces have over 11 μC/cm² of uncancelled charge. The bare film that its change counts from is only metastable, 0.35 J/m² over one that has left the phase, in r²SCAN+rVV10."}, {"member": "polar orthorhombic (Pca2₁), (101)", "note": "A film that we count as having left this phase is 0.17 J/m² lower in r²SCAN+rVV10. Its faces have over 11 μC/cm² of uncancelled charge. Any faces with which it leaves its phase are passed over, so its faces needn't be those that it has at other thicknesses. The bare film that its change counts from is only metastable, 0.21 J/m² over one that has left the phase, in r²SCAN+rVV10."}, {"member": "polar orthorhombic (Pca2₁), (110)", "r²SCAN+rVV10": -0.347, "r²SCAN": -0.55, "PBEsol": -0.439, "LDA": -0.411, "one-shot HSE06": -0.537}, {"member": "tetragonal (P4₂/nmc), (100)", "note": "A film that we count as having left this phase is 0.15 J/m² lower in r²SCAN+rVV10. Any faces with which it leaves its phase are passed over, so its faces needn't be those that it has at other thicknesses. The bare film that its change counts from is only metastable, 0.30 J/m² over one that has left the phase, in r²SCAN+rVV10.", "r²SCAN+rVV10": -0.289, "r²SCAN": -0.488, "PBEsol": -0.389, "LDA": -0.365, "one-shot HSE06": -0.464}, {"member": "tetragonal (P4₂/nmc), (112)", "note": "A film that we count as having left this phase is 0.07 J/m² lower in r²SCAN+rVV10.", "r²SCAN+rVV10": -0.472, "r²SCAN": -0.687, "PBEsol": -0.549, "LDA": -0.479, "one-shot HSE06": -0.681}], "agreement": {"margin": 0.02, "all methods": {"on_each_member's_sign": {"agree": 6, "disagree": 0}, "on_each_pair's_order": {"agree": 13, "disagree": 0, "too_close_to_tell": 2}}, "r²SCAN against r²SCAN+rVV10": {"on_each_member's_sign": {"agree": 6, "disagree": 0}, "on_each_pair's_order": {"agree": 14, "disagree": 0, "too_close_to_tell": 1}, "mean_difference": -0.197, "mean_absolute_difference_as_percent_of_the_mean_size": 57.5, "mean_absolute_difference_in_changes_between_members_as_percent_of_their_mean_size": 13.1}, "PBEsol against r²SCAN+rVV10": {"on_each_member's_sign": {"agree": 6, "disagree": 0}, "on_each_pair's_order": {"agree": 14, "disagree": 0, "too_close_to_tell": 1}, "mean_difference": -0.0872, "mean_absolute_difference_as_percent_of_the_mean_size": 25.5, "mean_absolute_difference_in_changes_between_members_as_percent_of_their_mean_size": 11.2}, "LDA against r²SCAN+rVV10": {"on_each_member's_sign": {"agree": 6, "disagree": 0}, "on_each_pair's_order": {"agree": 14, "disagree": 0, "too_close_to_tell": 1}, "mean_difference": -0.0573, "mean_absolute_difference_as_percent_of_the_mean_size": 16.8, "mean_absolute_difference_in_changes_between_members_as_percent_of_their_mean_size": 24.7}, "one-shot HSE06 against r²SCAN+rVV10": {"on_each_member's_sign": {"agree": 6, "disagree": 0}, "on_each_pair's_order": {"agree": 13, "disagree": 0, "too_close_to_tell": 2}, "mean_difference": -0.178, "mean_absolute_difference_as_percent_of_the_mean_size": 52.1, "mean_absolute_difference_in_changes_between_members_as_percent_of_their_mean_size": 20.4}}}, {"quantity": "the film's energy over the compound's usual crystal, against free HF and H2O at 0 K, in meV per cation", "methods_and_checks": ["Single points, in VASP unless another code is named, on r²SCAN+rVV10 structures that the learned potential PET-MAD searched, at 0 K with static nuclei. One-shot HSE06 is HSE06's energy and levels on r²SCAN+rVV10's orbitals, without self-consistency. It hasn't been checked against measurements. A search with twice the effort, from another seed, found a lower form, by over 0.02 J/m², in 3 of 34 films with an ending or moved ions that keep their phase. The largest gain was 0.09 J/m², or 8% of their mean surface energy. The records give the forms so found, but a film with no such start may have missed as much."], "members": [{"member": "monoclinic (P2₁/c), (-101)", "note": "The bare film that its change counts from lies on another cut of the crystal, so that change includes rearranging the film from one cut to the other.", "r²SCAN+rVV10": -105.0, "r²SCAN": -156.7, "PBEsol": -126.2, "LDA": -124.1, "one-shot HSE06": -150.9}, {"member": "monoclinic (P2₁/c), (011)", "r²SCAN+rVV10": -101.6, "r²SCAN": -156.8, "PBEsol": -125.4, "LDA": -118.3, "one-shot HSE06": -150.5}, {"member": "monoclinic (P2₁/c), (110)", "r²SCAN+rVV10": -63.3, "r²SCAN": -118.4, "PBEsol": -92.1, "LDA": -84.5, "one-shot HSE06": -111.3}, {"member": "polar orthorhombic (Pca2₁), (011)", "note": "Its faces have over 11 μC/cm² of uncancelled charge. The bare film that its change counts from is only metastable, 0.35 J/m² over one that has left the phase, in r²SCAN+rVV10.", "r²SCAN+rVV10": 5.2, "r²SCAN": -39.9, "PBEsol": -14.1, "LDA": -18.4, "one-shot HSE06": -29.0}, {"member": "polar orthorhombic (Pca2₁), (101)", "note": "A film that we count as having left this phase is 0.17 J/m² lower in r²SCAN+rVV10. Its faces have over 11 μC/cm² of uncancelled charge. Any faces with which it leaves its phase are passed over, so its faces needn't be those that it has at other thicknesses. The bare film that its change counts from is only metastable, 0.21 J/m² over one that has left the phase, in r²SCAN+rVV10.", "r²SCAN+rVV10": -10.5, "r²SCAN": -53.2, "PBEsol": -23.9, "LDA": -28.7, "one-shot HSE06": -42.4}, {"member": "polar orthorhombic (Pca2₁), (110)", "r²SCAN+rVV10": -60.2, "r²SCAN": -102.6, "PBEsol": -70.3, "LDA": -74.1, "one-shot HSE06": -87.5}, {"member": "tetragonal (P4₂/nmc), (100)", "note": "A film that we count as having left this phase is 0.15 J/m² lower in r²SCAN+rVV10. Any faces with which it leaves its phase are passed over, so its faces needn't be those that it has at other thicknesses. The bare film that its change counts from is only metastable, 0.30 J/m² over one that has left the phase, in r²SCAN+rVV10.", "r²SCAN+rVV10": 11.0, "r²SCAN": -27.5, "PBEsol": -6.0, "LDA": -21.2, "one-shot HSE06": -8.7}, {"member": "tetragonal (P4₂/nmc), (112)", "note": "A film that we count as having left this phase is 0.07 J/m² lower in r²SCAN+rVV10.", "r²SCAN+rVV10": -40.3, "r²SCAN": -82.6, "PBEsol": -50.5, "LDA": -52.5, "one-shot HSE06": -69.0}], "agreement": {"margin": 3.0, "all methods": {"on_each_member's_sign": {"agree": 6, "disagree": 2}, "on_each_pair's_order": {"agree": 26, "disagree": 0, "too_close_to_tell": 2}}, "r²SCAN against r²SCAN+rVV10": {"on_each_member's_sign": {"agree": 6, "disagree": 2}, "on_each_pair's_order": {"agree": 27, "disagree": 0, "too_close_to_tell": 1}, "mean_difference": -46.6, "mean_absolute_difference_as_percent_of_the_mean_size": 93.9, "mean_absolute_difference_in_changes_between_members_as_percent_of_their_mean_size": 13.9}, "PBEsol against r²SCAN+rVV10": {"on_each_member's_sign": {"agree": 6, "disagree": 2}, "on_each_pair's_order": {"agree": 27, "disagree": 0, "too_close_to_tell": 1}, "mean_difference": -18.0, "mean_absolute_difference_as_percent_of_the_mean_size": 36.2, "mean_absolute_difference_in_changes_between_members_as_percent_of_their_mean_size": 14.7}, "LDA against r²SCAN+rVV10": {"on_each_member's_sign": {"agree": 6, "disagree": 2}, "on_each_pair's_order": {"agree": 27, "disagree": 0, "too_close_to_tell": 1}, "mean_difference": -19.6, "mean_absolute_difference_as_percent_of_the_mean_size": 39.6, "mean_absolute_difference_in_changes_between_members_as_percent_of_their_mean_size": 13.3}, "one-shot HSE06 against r²SCAN+rVV10": {"on_each_member's_sign": {"agree": 6, "disagree": 2}, "on_each_pair's_order": {"agree": 27, "disagree": 0, "too_close_to_tell": 1}, "mean_difference": -35.6, "mean_absolute_difference_as_percent_of_the_mean_size": 71.7, "mean_absolute_difference_in_changes_between_members_as_percent_of_their_mean_size": 23.7}}}, {"quantity": "the film's gap, in eV", "methods_and_checks": ["Single points, in VASP unless another code is named, on r²SCAN+rVV10 structures that the learned potential PET-MAD searched, at 0 K with static nuclei. One-shot HSE06 is HSE06's energy and levels on r²SCAN+rVV10's orbitals, without self-consistency. The crystals' ionisation energies in HSE06, one-shot or self-consistent, against 9 from photoemission on oxides and GaN: 7% off on average (our mark is 10%), and 3 are too large in size; the changes between them are 71% off (mark 50%), and 24 of 27 go the right way. This missed our marks. A search with twice the effort, from another seed, found a lower form, by over 0.02 J/m², in 3 of 34 films with an ending or moved ions that keep their phase. The largest gain was 0.09 J/m², or 8% of their mean surface energy. The records give the forms so found, but a film with no such start may have missed as much. One-shot gaps are wider than self-consistent ones by 10% in TiO2, 32% in CeO2, and within 5% of them in our other compounds that had both."], "members": [{"member": "monoclinic (P2₁/c), (-101)", "note": "The bare film that its change counts from lies on another cut of the crystal, so that change includes rearranging the film from one cut to the other.", "r²SCAN+rVV10": 4.39, "one-shot HSE06": 5.58}, {"member": "monoclinic (P2₁/c), (011)", "r²SCAN+rVV10": 4.41, "one-shot HSE06": 5.59}, {"member": "monoclinic (P2₁/c), (110)", "r²SCAN+rVV10": 4.54, "one-shot HSE06": 5.73}, {"member": "polar orthorhombic (Pca2₁), (011)", "note": "Its faces have over 11 μC/cm² of uncancelled charge. The bare film that its change counts from is only metastable, 0.35 J/m² over one that has left the phase, in r²SCAN+rVV10.", "r²SCAN+rVV10": 3.39, "one-shot HSE06": 4.65}, {"member": "polar orthorhombic (Pca2₁), (101)", "note": "A film that we count as having left this phase is 0.17 J/m² lower in r²SCAN+rVV10. Its faces have over 11 μC/cm² of uncancelled charge. Any faces with which it leaves its phase are passed over, so its faces needn't be those that it has at other thicknesses. The bare film that its change counts from is only metastable, 0.21 J/m² over one that has left the phase, in r²SCAN+rVV10.", "r²SCAN+rVV10": 4.08, "one-shot HSE06": 5.33}, {"member": "polar orthorhombic (Pca2₁), (110)", "r²SCAN+rVV10": 4.72, "one-shot HSE06": 5.96}, {"member": "tetragonal (P4₂/nmc), (100)", "note": "A film that we count as having left this phase is 0.15 J/m² lower in r²SCAN+rVV10. Any faces with which it leaves its phase are passed over, so its faces needn't be those that it has at other thicknesses. The bare film that its change counts from is only metastable, 0.30 J/m² over one that has left the phase, in r²SCAN+rVV10.", "r²SCAN+rVV10": 4.95, "one-shot HSE06": 6.2}, {"member": "tetragonal (P4₂/nmc), (112)", "note": "A film that we count as having left this phase is 0.07 J/m² lower in r²SCAN+rVV10.", "r²SCAN+rVV10": 5.08, "one-shot HSE06": 6.33}], "agreement": {"margin": 0.05, "one-shot HSE06 against r²SCAN+rVV10": {"on_each_member's_sign": {"agree": 8, "disagree": 0}, "on_each_pair's_order": {"agree": 27, "disagree": 0, "too_close_to_tell": 1}, "mean_difference": 1.23, "mean_absolute_difference_as_percent_of_the_mean_size": 27.6, "mean_absolute_difference_in_changes_between_members_as_percent_of_their_mean_size": 6.1}}}, {"quantity": "the crystal's ionisation energy through the film's faces, as their mean, in eV", "methods_and_checks": ["Single points, in VASP unless another code is named, on r²SCAN+rVV10 structures that the learned potential PET-MAD searched, at 0 K with static nuclei. One-shot HSE06 is HSE06's energy and levels on r²SCAN+rVV10's orbitals, without self-consistency. The crystals' ionisation energies in HSE06, one-shot or self-consistent, against 9 from photoemission on oxides and GaN: 7% off on average (our mark is 10%), and 3 are too large in size; the changes between them are 71% off (mark 50%), and 24 of 27 go the right way. This missed our marks. A search with twice the effort, from another seed, found a lower form, by over 0.02 J/m², in 3 of 34 films with an ending or moved ions that keep their phase. The largest gain was 0.09 J/m², or 8% of their mean surface energy. The records give the forms so found, but a film with no such start may have missed as much. One-shot gaps are wider than self-consistent ones by 10% in TiO2, 32% in CeO2, and within 5% of them in our other compounds that had both."], "members": [{"member": "monoclinic (P2₁/c), (-101)", "note": "The bare film that its change counts from lies on another cut of the crystal, so that change includes rearranging the film from one cut to the other.", "r²SCAN+rVV10": 9.18, "one-shot HSE06": 9.92}, {"member": "monoclinic (P2₁/c), (011)", "r²SCAN+rVV10": 9.65, "one-shot HSE06": 10.38}, {"member": "monoclinic (P2₁/c), (110)", "r²SCAN+rVV10": 9.74, "one-shot HSE06": 10.47}, {"member": "polar orthorhombic (Pca2₁), (011)", "note": "Its faces have over 11 μC/cm² of uncancelled charge. The bare film that its change counts from is only metastable, 0.35 J/m² over one that has left the phase, in r²SCAN+rVV10."}, {"member": "polar orthorhombic (Pca2₁), (101)", "note": "A film that we count as having left this phase is 0.17 J/m² lower in r²SCAN+rVV10. Its faces have over 11 μC/cm² of uncancelled charge. Any faces with which it leaves its phase are passed over, so its faces needn't be those that it has at other thicknesses. The bare film that its change counts from is only metastable, 0.21 J/m² over one that has left the phase, in r²SCAN+rVV10."}, {"member": "polar orthorhombic (Pca2₁), (110)", "r²SCAN+rVV10": 9.65, "one-shot HSE06": 10.4}, {"member": "tetragonal (P4₂/nmc), (100)", "note": "A film that we count as having left this phase is 0.15 J/m² lower in r²SCAN+rVV10. Any faces with which it leaves its phase are passed over, so its faces needn't be those that it has at other thicknesses. The bare film that its change counts from is only metastable, 0.30 J/m² over one that has left the phase, in r²SCAN+rVV10.", "r²SCAN+rVV10": 9.91, "one-shot HSE06": 10.61}, {"member": "tetragonal (P4₂/nmc), (112)", "note": "A film that we count as having left this phase is 0.07 J/m² lower in r²SCAN+rVV10.", "r²SCAN+rVV10": 9.47, "one-shot HSE06": 10.17}], "agreement": {"margin": 0.05, "one-shot HSE06 against r²SCAN+rVV10": {"on_each_member's_sign": {"agree": 6, "disagree": 0}, "on_each_pair's_order": {"agree": 14, "disagree": 0, "too_close_to_tell": 1}, "mean_difference": 0.725, "mean_absolute_difference_as_percent_of_the_mean_size": 7.6, "mean_absolute_difference_in_changes_between_members_as_percent_of_their_mean_size": 8.3}}}, {"quantity": "the energy of the change from the bare film, against free HF and H2O at 0 K, in eV for each (O replaced by 2 F)", "methods_and_checks": ["Single points, in VASP unless another code is named, on r²SCAN+rVV10 structures that the learned potential PET-MAD searched, at 0 K with static nuclei. One-shot HSE06 is HSE06's energy and levels on r²SCAN+rVV10's orbitals, without self-consistency. It hasn't been checked against measurements. A search with twice the effort, from another seed, found a lower form, by over 0.02 J/m², in 3 of 34 films with an ending or moved ions that keep their phase. The largest gain was 0.09 J/m², or 8% of their mean surface energy. The records give the forms so found, but a film with no such start may have missed as much."], "members": [{"member": "monoclinic (P2₁/c), (-101)", "note": "The bare film that its change counts from lies on another cut of the crystal, so that change includes rearranging the film from one cut to the other.", "r²SCAN+rVV10": -2.307, "r²SCAN": -2.297, "PBEsol": -2.039, "LDA": -2.222, "one-shot HSE06": -2.15}, {"member": "monoclinic (P2₁/c), (011)", "r²SCAN+rVV10": -2.622, "r²SCAN": -2.582, "PBEsol": -2.33, "LDA": -2.534, "one-shot HSE06": -2.417}, {"member": "monoclinic (P2₁/c), (110)", "r²SCAN+rVV10": -2.406, "r²SCAN": -2.353, "PBEsol": -2.098, "LDA": -2.293, "one-shot HSE06": -2.166}, {"member": "polar orthorhombic (Pca2₁), (011)", "note": "Its faces have over 11 μC/cm² of uncancelled charge. The bare film that its change counts from is only metastable, 0.35 J/m² over one that has left the phase, in r²SCAN+rVV10.", "r²SCAN+rVV10": -2.514, "r²SCAN": -2.457, "PBEsol": -2.21, "LDA": -2.444, "one-shot HSE06": -2.294}, {"member": "polar orthorhombic (Pca2₁), (101)", "note": "A film that we count as having left this phase is 0.17 J/m² lower in r²SCAN+rVV10. Its faces have over 11 μC/cm² of uncancelled charge. Any faces with which it leaves its phase are passed over, so its faces needn't be those that it has at other thicknesses. The bare film that its change counts from is only metastable, 0.21 J/m² over one that has left the phase, in r²SCAN+rVV10.", "r²SCAN+rVV10": -2.732, "r²SCAN": -2.672, "PBEsol": -2.42, "LDA": -2.649, "one-shot HSE06": -2.505}, {"member": "polar orthorhombic (Pca2₁), (110)", "r²SCAN+rVV10": -2.653, "r²SCAN": -2.61, "PBEsol": -2.332, "LDA": -2.522, "one-shot HSE06": -2.446}, {"member": "tetragonal (P4₂/nmc), (100)", "note": "A film that we count as having left this phase is 0.15 J/m² lower in r²SCAN+rVV10. Any faces with which it leaves its phase are passed over, so its faces needn't be those that it has at other thicknesses. The bare film that its change counts from is only metastable, 0.30 J/m² over one that has left the phase, in r²SCAN+rVV10.", "r²SCAN+rVV10": -2.535, "r²SCAN": -2.47, "PBEsol": -2.245, "LDA": -2.543, "one-shot HSE06": -2.324}], "agreement": {"margin": 0.03, "all methods": {"on_each_member's_sign": {"agree": 7, "disagree": 0}, "on_each_pair's_order": {"agree": 16, "disagree": 0, "too_close_to_tell": 5}}, "r²SCAN against r²SCAN+rVV10": {"on_each_member's_sign": {"agree": 7, "disagree": 0}, "on_each_pair's_order": {"agree": 19, "disagree": 0, "too_close_to_tell": 2}, "mean_difference": 0.0469, "mean_absolute_difference_as_percent_of_the_mean_size": 1.8, "mean_absolute_difference_in_changes_between_members_as_percent_of_their_mean_size": 11.7}, "PBEsol against r²SCAN+rVV10": {"on_each_member's_sign": {"agree": 7, "disagree": 0}, "on_each_pair's_order": {"agree": 19, "disagree": 0, "too_close_to_tell": 2}, "mean_difference": 0.299, "mean_absolute_difference_as_percent_of_the_mean_size": 11.8, "mean_absolute_difference_in_changes_between_members_as_percent_of_their_mean_size": 11.7}, "LDA against r²SCAN+rVV10": {"on_each_member's_sign": {"agree": 7, "disagree": 0}, "on_each_pair's_order": {"agree": 17, "disagree": 0, "too_close_to_tell": 4}, "mean_difference": 0.0803, "mean_absolute_difference_as_percent_of_the_mean_size": 3.3, "mean_absolute_difference_in_changes_between_members_as_percent_of_their_mean_size": 27.1}, "one-shot HSE06 against r²SCAN+rVV10": {"on_each_member's_sign": {"agree": 7, "disagree": 0}, "on_each_pair's_order": {"agree": 18, "disagree": 0, "too_close_to_tell": 3}, "mean_difference": 0.21, "mean_absolute_difference_as_percent_of_the_mean_size": 8.3, "mean_absolute_difference_in_changes_between_members_as_percent_of_their_mean_size": 16.3}}}, {"quantity": "the mean surface stress, in N/m", "methods_and_checks": ["Single points, in VASP unless another code is named, on r²SCAN+rVV10 structures that the learned potential PET-MAD searched, at 0 K with static nuclei. One-shot HSE06 is HSE06's energy and levels on r²SCAN+rVV10's orbitals, without self-consistency. It hasn't been checked against measurements. A search with twice the effort, from another seed, found a lower form, by over 0.02 J/m², in 3 of 34 films with an ending or moved ions that keep their phase. The largest gain was 0.09 J/m², or 8% of their mean surface energy. The records give the forms so found, but a film with no such start may have missed as much."], "members": [{"member": "monoclinic (P2₁/c), (-101)", "note": "The bare film that its change counts from lies on another cut of the crystal, so that change includes rearranging the film from one cut to the other.", "r²SCAN+rVV10": -0.88}, {"member": "monoclinic (P2₁/c), (011)", "r²SCAN+rVV10": -0.4}, {"member": "monoclinic (P2₁/c), (110)", "r²SCAN+rVV10": -0.28}, {"member": "polar orthorhombic (Pca2₁), (011)", "note": "Its faces have over 11 μC/cm² of uncancelled charge. The bare film that its change counts from is only metastable, 0.35 J/m² over one that has left the phase, in r²SCAN+rVV10."}, {"member": "polar orthorhombic (Pca2₁), (101)", "note": "A film that we count as having left this phase is 0.17 J/m² lower in r²SCAN+rVV10. Its faces have over 11 μC/cm² of uncancelled charge. Any faces with which it leaves its phase are passed over, so its faces needn't be those that it has at other thicknesses. The bare film that its change counts from is only metastable, 0.21 J/m² over one that has left the phase, in r²SCAN+rVV10."}, {"member": "polar orthorhombic (Pca2₁), (110)", "r²SCAN+rVV10": -1.03}, {"member": "tetragonal (P4₂/nmc), (100)", "note": "A film that we count as having left this phase is 0.15 J/m² lower in r²SCAN+rVV10. Any faces with which it leaves its phase are passed over, so its faces needn't be those that it has at other thicknesses. The bare film that its change counts from is only metastable, 0.30 J/m² over one that has left the phase, in r²SCAN+rVV10.", "r²SCAN+rVV10": 0.0}, {"member": "tetragonal (P4₂/nmc), (112)", "note": "A film that we count as having left this phase is 0.07 J/m² lower in r²SCAN+rVV10.", "r²SCAN+rVV10": -0.8}]}, {"quantity": "the vacuum's level beside the polarisation's negative face, over that beside its positive one, in eV", "methods_and_checks": ["Single points, in VASP unless another code is named, on r²SCAN+rVV10 structures that the learned potential PET-MAD searched, at 0 K with static nuclei. One-shot HSE06 is HSE06's energy and levels on r²SCAN+rVV10's orbitals, without self-consistency. It hasn't been checked against measurements. A search with twice the effort, from another seed, found a lower form, by over 0.02 J/m², in 3 of 34 films with an ending or moved ions that keep their phase. The largest gain was 0.09 J/m², or 8% of their mean surface energy. The records give the forms so found, but a film with no such start may have missed as much."], "members": [{"member": "polar orthorhombic (Pca2₁), (011)", "note": "Its faces have over 11 μC/cm² of uncancelled charge. The bare film that its change counts from is only metastable, 0.35 J/m² over one that has left the phase, in r²SCAN+rVV10.", "r²SCAN+rVV10": 1.66, "r²SCAN": 1.66, "PBEsol": 1.49, "LDA": 1.48}, {"member": "polar orthorhombic (Pca2₁), (101)", "note": "A film that we count as having left this phase is 0.17 J/m² lower in r²SCAN+rVV10. Its faces have over 11 μC/cm² of uncancelled charge. Any faces with which it leaves its phase are passed over, so its faces needn't be those that it has at other thicknesses. The bare film that its change counts from is only metastable, 0.21 J/m² over one that has left the phase, in r²SCAN+rVV10.", "r²SCAN+rVV10": 1.03, "r²SCAN": 1.03, "PBEsol": 0.93, "LDA": 0.94}], "agreement": {"margin": 0.05, "all methods": {"on_each_member's_sign": {"agree": 2, "disagree": 0}, "on_each_pair's_order": {"agree": 1, "disagree": 0}}, "r²SCAN against r²SCAN+rVV10": {"on_each_member's_sign": {"agree": 2, "disagree": 0}, "on_each_pair's_order": {"agree": 1, "disagree": 0}, "mean_difference": 0.0, "mean_absolute_difference_as_percent_of_the_mean_size": 0.0, "mean_absolute_difference_in_changes_between_members_as_percent_of_their_mean_size": 0.0}, "PBEsol against r²SCAN+rVV10": {"on_each_member's_sign": {"agree": 2, "disagree": 0}, "on_each_pair's_order": {"agree": 1, "disagree": 0}, "mean_difference": -0.135, "mean_absolute_difference_as_percent_of_the_mean_size": 10.0, "mean_absolute_difference_in_changes_between_members_as_percent_of_their_mean_size": 11.1}, "LDA against r²SCAN+rVV10": {"on_each_member's_sign": {"agree": 2, "disagree": 0}, "on_each_pair's_order": {"agree": 1, "disagree": 0}, "mean_difference": -0.135, "mean_absolute_difference_as_percent_of_the_mean_size": 10.0, "mean_absolute_difference_in_changes_between_members_as_percent_of_their_mean_size": 14.3}}}, {"quantity": "the polar shift in the film's middle, as a percentage of the crystal's", "methods_and_checks": ["Single points, in VASP unless another code is named, on r²SCAN+rVV10 structures that the learned potential PET-MAD searched, at 0 K with static nuclei. One-shot HSE06 is HSE06's energy and levels on r²SCAN+rVV10's orbitals, without self-consistency. It hasn't been checked against measurements. A search with twice the effort, from another seed, found a lower form, by over 0.02 J/m², in 3 of 34 films with an ending or moved ions that keep their phase. The largest gain was 0.09 J/m², or 8% of their mean surface energy. The records give the forms so found, but a film with no such start may have missed as much."], "members": [{"member": "polar orthorhombic (Pca2₁), (011)", "note": "Its faces have over 11 μC/cm² of uncancelled charge. The bare film that its change counts from is only metastable, 0.35 J/m² over one that has left the phase, in r²SCAN+rVV10.", "r²SCAN+rVV10": 62.0}, {"member": "polar orthorhombic (Pca2₁), (101)", "note": "A film that we count as having left this phase is 0.17 J/m² lower in r²SCAN+rVV10. Its faces have over 11 μC/cm² of uncancelled charge. Any faces with which it leaves its phase are passed over, so its faces needn't be those that it has at other thicknesses. The bare film that its change counts from is only metastable, 0.21 J/m² over one that has left the phase, in r²SCAN+rVV10.", "r²SCAN+rVV10": 49.0}, {"member": "polar orthorhombic (Pca2₁), (110)", "r²SCAN+rVV10": 90.0}]}]}